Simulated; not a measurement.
{"formula": "Y4SnGeN2", "space_group": "P-6m2", "property": "electric field gradients and quadrupole couplings", "method": {"name": "r²SCAN", "program": "dft", "known_error": "In our tests on 74 crystals, 83 quadrupole couplings of various elements lay typically 10% from the measured ones, and within 25% four times in five, though small ones can be far off."}, "notes": ["The gradients are for atoms at rest. Vzz is the tensor's principal value of largest size. A coupling is the size of eQVzz/h, for the isotope's tabulated quadrupole moment Q (Stone, IAEA, INDC(NDS)-0833, 2021). A site's number counts its element's sites in the structure's order.", "Spin–orbit coupling is left out, which can move the gradients at and beside Sn. In our tests it moved some heavy elements' by next to nothing, and Bi's in Bi₂Se₃ by over half."], "caution": "Some of these results are doubtful; see the notes after them.", "values": {"sites": {"Y1": {"Vzz_1e21_V_per_m2": -0.74, "asymmetry": 0.0}, "Y2": {"Vzz_1e21_V_per_m2": 1.12, "asymmetry": 0.0}, "Sn": {"Vzz_1e21_V_per_m2": -35.0, "asymmetry": 0.0}, "Ge": {"Vzz_1e21_V_per_m2": -23.7, "asymmetry": 0.0, "isotope": "73Ge", "quadrupole_coupling_size_MHz": 113, "highest_NQR_line_MHz": 18.8}, "N": {"Vzz_1e21_V_per_m2": 0.12, "asymmetry": 0.0, "Vzz_axis": "along c", "isotope": "14N", "quadrupole_coupling_size_MHz": 0.059, "highest_NQR_line_MHz": 0.044}}}, "structure": {"cell": {"a": 3.543, "c": 14.726}, "sites": [["Y", "2g", 0, 0, 0.3501], ["Y", "2h", "1/3", "2/3", 0.1698], ["Sn", "1a", 0, 0, 0], ["Ge", "1d", "1/3", "2/3", 0.5], ["N", "2i", "2/3", "1/3", 0.2582]], "relaxed_in": "r²SCAN", "starting_structure": "a calculated one from the Open Quantum Materials Database"}, "ground_state": {"method": "r²SCAN", "program": "dft", "energy_above_hull_meV_per_atom": 144, "magnetic_order": "none"}, "notes_on_the_results": {"notes": ["By Löwdin's projections, N's p orbital along the axis of Vzz holds 1.41 electrons, and the two across it 1.41 each on average. These counts move charge from anions to cations, so they compare only between sites with like neighbours, and to about 0.03 electron. In our tests an imbalance of under 0.2 electron followed the gradient poorly.", "At Y1, Y2, Sn and Ge, a coarser mesh of k-points may change the gradient by up to a quarter, or by 0.04 × 10²¹ V/m² where it is small."]}, "run_times": {"this_property": ["r²SCAN single point with electric field gradients (8 atoms, 3,174 k-points): 12 s on 16 vCPUs (AMD EPYC).", "r²SCAN single point with electric field gradients (8 atoms, 1,620 k-points): 25 s on 4 vCPUs (Intel Xeon).", "r²SCAN single point (8 atoms, 784 k-points): 23 s on 4 vCPUs (AMD EPYC).", "Together these used 6.4 vCPU-minutes."]}}